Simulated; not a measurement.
{"formula": "Rb5Te3", "space_group": "I4/m", "property": "band gap under pressure", "method": {"name": "r²SCAN+rVV10, from cells of slightly less and more volume with the shape and atoms relaxed, at 0 K", "program": "dft", "known_error": "In our tests of r²SCAN on nine mostly stiff crystals without moments, the gap's dE/d ln V was on average 1.0 eV from the measured one and its dE/dP 7 meV per GPa, though a soft crystal's error per GPa can be many times that."}, "notes": ["The slopes leave out spin–orbit coupling, which can change them.", "The remaining notes are on the crystal's structure and ground state.", "Without spin–orbit coupling, a narrow gap in r²SCAN+rVV10 of a compound of Sb, Te, Hg or Tl can be too wide as well as too narrow.", "With spin–orbit coupling a gap in r²SCAN+rVV10 is usually too narrow, so it needn't be nearer the real one than the gap without."], "caution": "Some of these results are doubtful; see the notes after them.", "values": {"gap_slope_with_pressure_meV_per_GPa": -66.9, "gap_slope_with_log_volume_eV": 1.08, "least_direct_gap_slope_with_log_volume_eV": 0.8, "hydrostatic_bulk_modulus_GPa": 16.2}, "structure": {"cell": {"a": 14.204, "c": 6.62}, "sites": [["Rb", "4d", 0, 0.5, 0.25], ["Rb", "8h", 0.0879, 0.2182, 0], ["Rb", "8h", 0.2744, 0.4089, 0], ["Te", "4e", 0, 0, 0.2877], ["Te", "8h", 0.156, 0.6564, 0]], "relaxed_in": "r²SCAN+rVV10", "starting_structure": "a guess, made by putting other elements into another crystal's structure, and relaxing or resizing it with learned potentials"}, "ground_state": {"method": "r²SCAN+rVV10", "program": "dft", "energy_above_hull_meV_per_atom": 0, "band_gap_eV": 0.55, "band_gap_with_spin_orbit_eV": 0.44, "magnetic_order": "none"}, "notes_on_the_results": {"notes": ["With 2% less and more volume (steps of 0.02 in ln V), and the shape and atoms relaxed, the pressure changes by +0.34 and −0.31 GPa, which is a bulk modulus of 16.2 GPa. Each 1% of volume changes a by 0.31% and c by 0.38%.", "The r²SCAN+rVV10 gap changes by −22 meV when squeezed and by +21 meV when stretched, so dE/d ln V is 1.08 eV and dE/dP is −66.9 meV per GPa.", "The least direct gap changes by −17 meV when squeezed and by +15 meV when stretched, so its dE/d ln V is 0.80 eV and its dE/dP is −49.5 meV per GPa.", "A slope of under 1 eV in the volume is within the method's error, so even its sign is unsure."]}, "run_times": {"this_property": ["r²SCAN+rVV10 relaxation in a fixed cell, 5 runs (16 atoms, 81 k-points): from 10 s (1 step) to 32 s (4 steps) on 16 vCPUs (Intel Xeon), summing to 97 s.", "r²SCAN+rVV10 single point with band energies, 3 runs (16 atoms, 45 k-points, bands at 14 k-points): 10 to 13 s each on 16 vCPUs (Intel Xeon), summing to 34 s.", "Together these used 35 vCPU-minutes."]}}